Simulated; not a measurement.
{"property": "core-level binding energies and their shifts (XPS)", "surface": "bare β-Si₃N₄(0001)", "species": "C2H4 (ethylene), adsorbed whole. 1 of its C is bonded to 1 Si of the surface; 1 of its C is bonded to 1 N of the surface.", "structure_from": "r²SCAN+rVV10 in our DFT code relaxed it, after a search with a learned potential. It's the lowest structure found in which the adsorbate stays whole, and its reactions, which may lead lower, weren't searched for. In that functional it lies at -2.73 eV from the clean slab and the free adsorbate.", "series": ["Core levels after adsorption of C2H4 on β-Si₃N₄(0001), changing how the surface is ended"], "slab": "The slab was cut from the bulk crystal, with five atomic planes. Its lowest layers are held at the bulk's places, and their cut bonds are capped with H. Its top was annealed with the learned potential PET-MAD-S 1.6, and r²SCAN+rVV10 then chose among several forms. Here its cell has 45 Si, 60 N, 22 H and 2 C in all, on 1.50 nm², which makes 0.67 of the added species per nm². This is the cleaved face, whose threefold Si and twofold N atoms have states in the gap. The crystal's own narrow channels run straight through the slab, to its held back. The clean face is metastable, as a rearranged form of a slab of 123 atoms lies about 1.5 eV lower in r²SCAN+rVV10.", "definition": "A binding energy is the energy that takes one electron out of that atom's core shell, with the other electrons relaxed and the nuclei held, as in the main line of an X-ray photoelectron spectrum (XPS). It counts from the clean face's vacuum level, with the substrate's own lines held where they are on the clean face, as spectra are aligned in practice. A measured spectrum counts from the sample's Fermi level, and so lies several eV lower, so it's the distances between the lines here, the substrate's included, that compare with one. A shift is this line less the other, so that a positive one is a higher binding energy. Its initial-state part is the change in the depth of the shell's Kohn–Sham level without a hole, and its final-state part is the rest, which is negative where the hole is better screened. Satellites, multiplets and vibrations are left out.", "method": "Plane-wave PAW DFT in VASP 6.6.1, in r²SCAN, HSE06 and PBEsol, all on that one structure, with a cutoff of 450 eV, real-space projectors, Gaussian smearing of 0.05 eV, the Γ point, and the Coulomb kernel cut off across the vacuum. The PAW files are Si_GW, N_GW, H and C. Each energy is the difference of two self-consistent total energies, with and without the hole (ΔSCF). The hole is spherical and has no spin, and the rest of the core is frozen. The runs have no spin. The electron leaves the slab. Our own classical correction turns the thin slab, with a hole in every cell, into a thick solid with one hole. It treats the hole as a charge in a layered dielectric (after Komsa and Pasquarello, Phys. Rev. Lett. 110, 095505, 2013), whose permittivity is the slab's own answer to a field in r²SCAN. With a hole the bands' fillings are held, with few or no empty bands, so VASP's warnings of too few bands and of their order are expected. The energy is minimised until a step gains under 3 meV, or for at most 16 steps (twice, if those still gain over 30), in PBEsol from the ground state's orbitals, and then in each other functional from the last one's. That aims at the state which grows out of the ground state, though where the hole pulls an empty level down, electrons can drift into it. Charges are Bader's, from critic2, and count the hole's own. They're only a rough guide to a shift, since a hole makes its atom's basin swell, and the border between two atoms of one element moves easily. So a species' gain of Bader electrons overstates what the hole draws from the slab, most of all where its atom is bonded to the surface. A bond here is a distance within about 0.4 Å of the sum of two covalent radii.", "scale": "The calculation gives only differences, so each functional is made to match one measured line of each element, which no shift depends on: C 1s at 290.84 eV in CH4 gas (as given by Wang and Chong, 2025); Si 2p3/2 at 107.1 eV in SiH4 gas (our estimate from the 107.3 eV that Ozaki et al., 2016 give for Si 2p, which we take for the doublet's centre); N 1s at 405.52 eV in NH3 gas (as given by Jana and Herbert, 2023).", "known_errors": "Our lab check was on OH, water and small molecules on oxides, half of them on TiO₂. r²SCAN missed 14 measured shifts between two lines of one element in one sample by 0.30 eV on average, or 11% of their mean size (HSE06 by 0.31 eV and PBEsol by 0.29 eV), and by 1.1 at most, and had the right sign in 14 of the 14 of 0.2 eV or more. It missed 4 distances between lines of unlike elements by 0.34 eV on average, or 0.16% (HSE06 by 0.26 eV and PBEsol by 0.53 eV), and by 0.5 at most. That met our own marks. It had no case like this one, with such a species on this sort of substrate, so these values' errors may be larger. On the molecules by which we chose the PAW files, r²SCAN's shifts differed on average from those of all-electron PySCF, whose whole core relaxes, by 0.05 eV for C (1%; 10 molecules; 0.03 eV in the final-state part alone), 0.18 eV for Si (7%; 6 molecules; 0.11 eV in the final-state part alone) and 0.04 eV for N (1%; 8 molecules; 0.02 eV in the final-state part alone). In tests on a few insulators and semiconductors, a line moved by 0.03 eV on average and 0.16 at most with the holes twice as far apart, at the same coverage (21 holes, in PBEsol); by 0.03 eV on average and 0.10 at most with a thicker slab (9 holes, in PBEsol); by 0.01 eV on average and 0.08 at most with a finer k-mesh (15 holes, in PBEsol); by 0.03 eV on average and 0.13 at most with a cutoff of 600 eV and exact projectors (9 holes, in r²SCAN). Between our thin slabs of one compound, the distance of the substrate's own lines from each other varies by up to about 0.4 eV (0.7 in SrTiO₃). No shift of a surface species from a free molecule was checked against measurements, and such a one also has the error of the face's vacuum level. The lines are for this coverage, and include the field of the species in the other cells. In three PBEsol tests outside metals, a quarter of the coverage moved a line by 0.14 to 0.37 eV, or 14 to 27% of the species' change to the vacuum level. A line also depends on its structure: bonds 0.02 Å shorter moved one molecule's Hf 4f by 0.22 eV.", "substrate": {"about": "Its own lines are of a hole on one atom near the clean slab's middle, which is only 3 Å under its outermost atoms, moved by their initial-state shifts to the mean of that element's atoms there.", "binding_energy_eV": {"Si 2p3/2": {"r²SCAN": 106.81, "HSE06": 106.81, "PBEsol": 106.73}, "N 1s": {"r²SCAN": 402.64, "HSE06": 402.66, "PBEsol": 402.81}}, "standard_deviation_of_those_atoms'_levels_in_r²SCAN_eV": {"Si": 0.15, "N": 0.25}, "electronic_permittivity_in_the_slab's_middle_in_r²SCAN": 4.3, "change_of_the_vacuum_level_from_the_clean_face's_in_r²SCAN_eV": -0.32}, "lines": [{"line": "C 1s", "atom": "C1", "which_is": "C in C2H4, bonded to 2 H and C, and to N of the surface", "atoms_like_it_with_itself": 1, "bond_lengths_ang": {"H": [1.09, 1.09], "C": [1.53], "surface N": [1.5]}, "height_over_the_clean_face's_outermost_heavy_atom_ang": 1.0, "binding_energy_eV": {"r²SCAN": 291.43, "HSE06": 291.48, "PBEsol": 291.43}, "shifts": [{"from": "free C2H4's C bonded to 2 H and C", "eV": {"r²SCAN": 0.6, "HSE06": 0.63, "PBEsol": 0.51}, "initial-state_part_in_r²SCAN_eV": 2.16, "final-state_part_in_r²SCAN_eV": -1.56}], "in_r²SCAN": {"bader_charge_without_and_with_the_hole_e": [0.32, -0.74], "species'_gain_of_bader_electrons_with_the_hole": 0.71, "correction_for_the_hole's_images_already_included_eV": 1.99}}, {"line": "C 1s", "atom": "C2", "which_is": "C in C2H4, bonded to 2 H and C, and to Si of the surface", "atoms_like_it_with_itself": 1, "bond_lengths_ang": {"H": [1.09, 1.1], "C": [1.53], "surface Si": [1.89]}, "height_over_the_clean_face's_outermost_heavy_atom_ang": 1.3, "binding_energy_eV": {"r²SCAN": 289.38, "HSE06": 289.41, "PBEsol": 289.5}, "shifts": [{"from": "free C2H4's C bonded to 2 H and C", "eV": {"r²SCAN": -1.46, "HSE06": -1.44, "PBEsol": -1.43}, "initial-state_part_in_r²SCAN_eV": 0.24, "final-state_part_in_r²SCAN_eV": -1.7}], "in_r²SCAN": {"bader_charge_without_and_with_the_hole_e": [-0.62, -1.33], "species'_gain_of_bader_electrons_with_the_hole": 0.36, "correction_for_the_hole's_images_already_included_eV": 2.04}}, {"line": "Si 2p3/2", "atom": "Si3", "which_is": "surface Si bonded to 3 N, and to C of the species", "atoms_like_it_with_itself": 1, "bond_lengths_ang": {"N": [1.64, 1.79, 1.85], "species C": [1.89]}, "height_over_the_clean_face's_outermost_heavy_atom_ang": -0.2, "binding_energy_eV": {"r²SCAN": 105.98, "HSE06": 106.0, "PBEsol": 105.97}, "shifts": [{"from": "the substrate's own line", "eV": {"r²SCAN": -0.83, "HSE06": -0.82, "PBEsol": -0.76}, "initial-state_part_in_r²SCAN_eV": -0.86, "final-state_part_in_r²SCAN_eV": 0.03}], "in_r²SCAN": {"bader_charge_without_and_with_the_hole_e": [2.98, 2.62], "correction_for_the_hole's_images_already_included_eV": 1.86}}, {"line": "N 1s", "atom": "N4", "which_is": "surface N bonded to 2 Si, and to C of the species", "atoms_like_it_with_itself": 1, "bond_lengths_ang": {"Si": [1.65, 1.78], "species C": [1.5]}, "height_over_the_clean_face's_outermost_heavy_atom_ang": -0.3, "binding_energy_eV": {"r²SCAN": 404.03, "HSE06": 404.11, "PBEsol": 404.16}, "shifts": [{"from": "the substrate's own line", "eV": {"r²SCAN": 1.39, "HSE06": 1.45, "PBEsol": 1.35}, "initial-state_part_in_r²SCAN_eV": 1.38, "final-state_part_in_r²SCAN_eV": 0.01}], "in_r²SCAN": {"bader_charge_without_and_with_the_hole_e": [-1.95, -1.54], "correction_for_the_hole's_images_already_included_eV": 1.85}}], "agreement_of_the_functionals": {"shifts_whose_sign_they_agree_on": 4, "shifts_whose_sign_they_disagree_on": 0, "their_mean_span": "0.08 eV, or 8% of the shifts' mean size"}, "clean_face's_top_atoms'_binding_energies_in_r²SCAN_eV": ["N bonded to 3 Si, 0.0 Å deep: 404.16", "Si bonded to 3 N, 0.5 Å deep: 107.24", "N bonded to 2 Si, 0.2 Å deep: 401.74", "Si bonded to 4 N, 1.6 Å deep: 106.64", "N bonded to 3 Si, 1.7 Å deep: 402.12", "N bonded to 3 Si, 1.7 Å deep: 402.98"], "structure": {"about": "In Å, with z along the outward normal. The atoms with lines are numbered, and the rest of the species and the slab's nearest atoms follow.", "cell_ang": [[13.158, 0.0, 0.0], [-6.579, 11.395, 0.0], [0.0, 0.0, 20.0]], "atoms": ["C1 0.00 0.00 0.00", "C2 -0.74 1.31 0.30", "Si3 -1.30 2.40 -1.14", "N4 -0.54 -0.66 -1.23", "H -0.13 1.89 0.99", "H -1.68 1.08 0.81", "H -0.08 -0.70 0.84", "H 1.06 0.20 -0.16", "N -2.92 2.63 -1.22", "Si -1.32 -2.10 -1.45", "Si 0.00 0.17 -2.70", "N -0.68 1.73 -2.68", "N -0.49 4.05 -0.98", "N 1.71 0.29 -2.63", "N -2.42 -2.13 -2.70", "N -0.45 -3.50 -0.96", "N 2.00 2.70 -1.19", "N -0.50 -0.70 -4.13", "Si -3.81 2.72 -2.59", "Si 1.16 4.04 -1.43", "Si -1.19 2.51 -4.12", "N 3.66 -1.12 -1.20", "Si -1.28 5.49 -1.46", "N 1.64 -2.46 -2.68", "Si 2.74 -1.10 -2.60", "Si 2.42 1.89 -2.60", "Si 1.23 -3.55 -1.45", "N -2.91 2.67 -4.13", "Si -1.50 -2.11 -4.18", "N -0.47 4.10 -4.12", "N -2.44 5.42 -2.70"]}, "run_times": ["the ground state of a slab in VASP, in PBEsol and then r²SCAN and then HSE06, with its answer to a field (129 atoms): 1,146 s on 16 vCPUs (AMD EPYC).", "a core hole of a slab in VASP, in PBEsol and then r²SCAN and then HSE06, 4 runs (129 atoms): 579 to 776 s each on 16 vCPUs (AMD EPYC, Intel Xeon)."]}